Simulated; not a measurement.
{"property": "core-level binding energies and their shifts (XPS)", "surface": "bare W(110)", "species": "AsH3 (arsine), after a reaction on the surface. It is split into As (bonded to the surface's W) and 3 × H (bonded to the surface's W). Within the adsorbate 3 As–H bonds opened.", "structure_from": "r²SCAN+rVV10 in our DFT code relaxed it, after a search with a learned potential. That search was for the whole adsorbate and met this product on the way, so other products may lie lower, and the barrier to it wasn't calculated. In that functional it lies at -5.68 eV from the clean slab and the free adsorbate.", "series": ["Core levels of the products of the adsorption of the hydrides of Ge, As, Se and Br on bare W(110), changing the element", "Core levels of the products of the adsorption of the hydrides of group 15 on bare W(110), changing the element", "Core levels of the products of the adsorption of the compounds MH3 on bare W(110), changing the central atom M", "Core levels of the products of the adsorption of AsH3 on the close-packed faces of bare metals, changing the metal", "Core levels of the products of the adsorption of AsH3 on the metals, nitrides and oxides that meet in selective deposition, changing the surface"], "slab": "The slab was cut from the bulk crystal, with 4 atomic layers. The lowest 2 are held at the bulk's places. Here its cell has 64 W, As and 3 H in all, on 1.13 nm², which makes 0.88 of the added species per nm².", "definition": "A binding energy is the energy that takes one electron out of that atom's core shell, with the other electrons relaxed and the nuclei held, as in the main line of an X-ray photoelectron spectrum (XPS). It counts from the Fermi level. For a shift from a gas, the clean face's work function is added. A shift is this line less the other, so that a positive one is a higher binding energy. Its initial-state part is the change in the depth of the shell's Kohn–Sham level without a hole, and its final-state part is the rest, which is negative where the hole is better screened. Satellites, multiplets and vibrations are left out.", "method": "Plane-wave PAW DFT in VASP 6.6.1, in r²SCAN, RPBE and PBEsol, all on that one structure, with a cutoff of 450 eV, real-space projectors, Gaussian smearing of 0.15 eV, a Γ-centred 3×3 mesh, and the Coulomb kernel cut off across the vacuum. The PAW files are W_sv_GW, As_GW and H. Each energy is the difference of two self-consistent total energies, with and without the hole (ΔSCF). The hole is spherical and has no spin, and the rest of the core is frozen. The runs have no spin. The electron goes to the Fermi level. Our own classical correction, for a charge and its mirror image with the calculated dipole, takes out the repulsion of the hole's periodic images. Charges are Bader's, from critic2, and count the hole's own. They're only a rough guide to a shift, since a hole makes its atom's basin swell, and the border between two atoms of one element moves easily. So a species' gain of Bader electrons overstates what the hole draws from the slab, most of all where its atom is bonded to the surface. A bond here is a distance within about 0.4 Å of the sum of two covalent radii.", "scale": "The calculation gives only differences, so each functional is made to match one measured line of each element, which no shift depends on: As 3d5/2 at 41.7 eV from the Fermi level in arsenic (as given by the X-Ray Data Booklet); W 4f7/2 at 31.4 eV from the Fermi level in tungsten (as given by the X-Ray Data Booklet).", "known_errors": "Our lab check was on faces of metals, clean and with atoms or small molecules. r²SCAN missed 19 measured shifts of the substrate's own top atoms by 0.07 eV on average, or 20% of their mean size (RPBE by 0.06 eV and PBEsol by 0.06 eV), and by 0.1 at most, and had the right sign in 15 of the 15 of 0.2 eV or more. It missed 34 binding energies by 0.20 eV on average, or 0.05% (RPBE by 0.26 eV and PBEsol by 0.27 eV), and by 0.7 at most. In a change of those from one species or surface to another it missed by 0.29 eV, or 23% of the changes' mean size. That met our own marks. It had no case like this one, with such a species on this sort of substrate, so these values' errors may be larger. The scale of As is set in a metallic crystal, and carries over to other materials less well. On such scales r²SCAN's binding energies of gases were off from measurements by -0.1 to +0.1 eV for Sn, -1.2 to -0.3 eV for Ti, -1.1 to -0.3 eV for Cr, +0.3 to +0.4 eV for Fe and +0.2 to +0.9 eV for Co (at most 0.3%), and no other element was tested. A distance between such a line and another element's has that error too, and shifts between like compounds should be surer. On the molecules by which we chose the PAW files, r²SCAN's shifts differed on average from those of all-electron PySCF, whose whole core relaxes, by 0.07 eV for As (3%; 3 molecules; 0.03 eV in the final-state part alone) and 0.07 eV for W (1%; 4 molecules; 0.03 eV in the final-state part alone). In tests on Al, Cu or Ru, a line moved by 0.02 eV on average and 0.07 at most with the holes twice as far apart, at the same coverage (6 holes, in PBEsol); by 0.01 eV on average and 0.02 at most with a finer k-mesh (6 holes, in PBEsol); by 0.04 eV on average and 0.14 at most with a cutoff of 600 eV and exact projectors (6 holes, in r²SCAN). At the top of a tall species the holes' distance moved one by 0.11 eV. No thicker slab of a metal was tested. No shift of a surface species from a free molecule was checked against measurements, and such a one also has the error of the face's vacuum level. The lines are for this coverage, and include the field of the species in the other cells. In three PBEsol tests outside metals, a quarter of the coverage moved a line by 0.14 to 0.37 eV, or 14 to 27% of the species' change to the vacuum level. A line also depends on its structure: bonds 0.02 Å shorter moved one molecule's Hf 4f by 0.22 eV.", "substrate": {"about": "Its own lines are of a hole in a supercell of 64 atoms of the bulk crystal, at the slab's calculated lattice. The scales' crystals have lattices of their own, so even a pure metal's line can differ a little from the one that sets its scale.", "binding_energy_eV": {"W 4f7/2": {"r²SCAN": 31.39, "RPBE": 31.39, "PBEsol": 31.39}}, "clean_face's_work_function_eV": {"r²SCAN": 4.92, "RPBE": 4.68, "PBEsol": 4.92}, "work_function_with_the_species_in_r²SCAN_eV": 4.9}, "lines": [{"line": "As 3d5/2", "atom": "As1", "which_is": "As, bonded to 4 W of the surface", "atoms_like_it_with_itself": 1, "bond_lengths_ang": {"surface W": [2.5, 2.51, 2.87, 2.9]}, "height_over_the_clean_face's_outermost_heavy_atom_ang": 1.9, "binding_energy_eV": {"r²SCAN": 40.19, "RPBE": 40.35, "PBEsol": 40.39}, "shifts": [{"from": "free AsH3's As bonded to 3 H", "eV": {"r²SCAN": -3.84, "RPBE": -3.89, "PBEsol": -3.59}, "initial-state_part_in_r²SCAN_eV": 0.32, "final-state_part_in_r²SCAN_eV": -4.16}], "in_r²SCAN": {"bader_charge_without_and_with_the_hole_e": [-0.6, -0.73], "species'_gain_of_bader_electrons_with_the_hole": 1.13, "correction_for_the_hole's_images_already_included_eV": 0.0}}, {"line": "W 4f7/2", "atom": "W2", "which_is": "surface W bonded to H and 10 W, and to As of the species", "atoms_like_it_with_itself": 3, "bond_lengths_ang": {"H": [2.02], "W": "2.69 to 3.29", "species As": [2.51]}, "height_over_the_clean_face's_outermost_heavy_atom_ang": 0.0, "binding_energy_eV": {"r²SCAN": 31.31, "RPBE": 31.29, "PBEsol": 31.28}, "shifts": [{"from": "the substrate's own line", "eV": {"r²SCAN": -0.08, "RPBE": -0.1, "PBEsol": -0.11}, "initial-state_part_in_r²SCAN_eV": 0.03, "final-state_part_in_r²SCAN_eV": -0.11}], "in_r²SCAN": {"bader_charge_without_and_with_the_hole_e": [0.26, -0.35], "range_of_the_like_atoms'_initial-state_shifts_from_this_one_eV": [-0.02, 0.12], "correction_for_the_hole's_images_already_included_eV": 0.0}}, {"line": "W 4f7/2", "atom": "W3", "which_is": "surface W bonded to H and 10 W", "atoms_like_it_with_itself": 6, "bond_lengths_ang": {"H": [1.9], "W": "2.68 to 3.17"}, "height_over_the_clean_face's_outermost_heavy_atom_ang": 0.0, "binding_energy_eV": {"r²SCAN": 31.19, "RPBE": 31.19, "PBEsol": 31.19}, "shifts": [{"from": "the substrate's own line", "eV": {"r²SCAN": -0.2, "RPBE": -0.2, "PBEsol": -0.2}, "initial-state_part_in_r²SCAN_eV": -0.09, "final-state_part_in_r²SCAN_eV": -0.11}], "in_r²SCAN": {"bader_charge_without_and_with_the_hole_e": [0.12, -0.47], "range_of_the_like_atoms'_initial-state_shifts_from_this_one_eV": [-0.02, 0.1], "correction_for_the_hole's_images_already_included_eV": 0.0}}, {"line": "W 4f7/2", "atom": "W4", "which_is": "surface W bonded to 10 W, and to As of the species", "atoms_like_it_with_itself": 1, "bond_lengths_ang": {"W": "2.71 to 3.20", "species As": [2.9]}, "height_over_the_clean_face's_outermost_heavy_atom_ang": 0.1, "binding_energy_eV": {"r²SCAN": 31.26, "RPBE": 31.25, "PBEsol": 31.26}, "shifts": [{"from": "the substrate's own line", "eV": {"r²SCAN": -0.13, "RPBE": -0.14, "PBEsol": -0.13}, "initial-state_part_in_r²SCAN_eV": 0.04, "final-state_part_in_r²SCAN_eV": -0.17}], "in_r²SCAN": {"bader_charge_without_and_with_the_hole_e": [0.1, -0.47], "correction_for_the_hole's_images_already_included_eV": 0.0}}], "agreement_of_the_functionals": {"shifts_whose_sign_they_agree_on": 3, "shifts_whose_sign_they_disagree_on": 0, "other_shifts_within_0.1_eV_of_zero_in_one_or_more": 1, "their_mean_span": "0.08 eV, or 8% of the shifts' mean size"}, "clean_face's_top_atoms'_binding_energies_in_r²SCAN_eV": ["W bonded to 10 W, 0.0 Å deep: 31.16", "W bonded to 14 W, 2.2 Å deep: 31.40"], "structure": {"about": "In Å, with z along the outward normal. The atoms with lines are numbered, and the rest of the species and the slab's nearest atoms follow.", "cell_ang": [[10.951, 0.0, 0.0], [-3.65, 10.325, 0.0], [0.0, 0.0, 19.0]], "atoms": ["As1 0.00 0.00 0.00", "W2 -0.97 -1.34 -1.89", "W3 2.73 -3.85 -1.91", "W4 -1.81 1.30 -1.86", "H 1.46 -2.98 -0.81", "H -2.44 -2.22 -0.82", "W 0.94 1.35 -1.89", "W 3.64 -2.57 -4.08", "W -1.84 -2.59 -4.11", "W 1.83 -5.16 -4.09", "W -2.71 3.86 -1.93", "W 3.63 -6.41 -1.93", "W -0.90 2.58 -4.08", "W 5.45 -3.87 -1.93", "W -2.73 0.00 -4.08", "W 0.00 -3.89 -1.91", "W -3.69 -1.28 -1.93", "W -4.54 1.28 -1.93", "W 0.00 0.01 -4.08", "W 1.80 -1.26 -1.84", "W -2.74 -3.89 -1.92", "W 0.90 -2.57 -4.07", "W 4.56 -5.15 -4.09", "W -3.64 2.58 -4.08", "W 4.54 -1.28 -1.93", "H 2.42 2.24 -0.83"]}, "run_times": ["the ground state of a slab in VASP, in PBEsol and then RPBE and then r²SCAN (68 atoms): 4,712 s on 16 vCPUs (AMD EPYC).", "a core hole of a slab in VASP, in PBEsol and then RPBE and then r²SCAN, 4 runs (68 atoms): 4,855 to 5,686 s each on 16 vCPUs (AMD EPYC)."]}